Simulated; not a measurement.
{"formula": "La4Ir3", "space_group": "R-3m", "property": "optical response and colour of a metal", "method": {"name": "r²SCAN", "program": "dft", "known_error": "In our tests on 21 metals, its reflectance near 633 nm missed the measured one by 4 percentage points in the median, but by 19 to 28 in copper, TiN and AuAl₂, and in an earlier test by 38 in VN."}, "notes": ["The spectrum is that of independent particles, without local fields or spin–orbit coupling. The free electrons' damping isn't calculated, but taken as 0.1 eV. The transitions between bands are smeared by 0.1 eV, and their lifetimes, which would smooth peaks and dips, are left out.", "A reflectance is a flat surface's at normal incidence, and the colour is that of its mirror reflection in daylight. They and ε are means over polarisations. The film is free-standing and has that mean ε, and the sunlight is AM1.5G. The sphere is far smaller than the wavelength, and a value for a range is a mean over photon energy. The dip is the lowest clear local minimum from 390 to 750 nm, and its place is only rough.", "r²SCAN misplaces the f levels of La, so the transitions from or to them are unreliable.", "The lowest plasmon is taken as the first energy at which ε₁ rises through zero with an ε₂ under 2, or under 5 if that zero is sharp. The strongest peak of energy loss can lie far higher. Over 8 eV ε₁ often grazes zero, so the plasmon can be many eV wide, and another zero could have counted. Its energy hasn't been tested against measurement."], "values": {"unscreened_plasma_energy_of_free_electrons_eV": 3.43, "least_unscreened_plasma_energy_over_polarisations_eV": 3.04, "polarisation_of_plasmon_and_onset": "across c", "lowest_plasmon_eV": 11.26, "interband_onset_eV": null, "reflectance_percent": {"450 nm": 47, "550 nm": 48, "633 nm": 54, "650 nm": 54}, "permittivity_at_633_nm": {"ε1": 0.8, "ε2": 21}, "dip_in_reflectance": {"wavelength_nm": 570, "reflectance_percent": 46}, "interband_ε2": {"0.5 eV": 60, "0.75 eV": 25, "1 eV": 15, "1.25 eV": 17, "1.5 eV": 31, "2 eV": 19, "3 eV": 15, "5 eV": 10}, "colour_CIELAB": {"L*": 76, "a*": 0, "b*": 2, "C*": 2}, "sunlight_absorbed_by_an_opaque_piece_percent": 46, "daylight_through_a_10_nm_film_percent": 25, "width_of_hyperbolic_range_eV": 0.0, "absorption_of_a_small_sphere_in_water_um2_per_um3": {"400 to 700 nm": 13, "700 to 1350 nm": 5.1}, "mean_interband_ε2_from_800_to_2500_nm": 26}, "structure": {"cell": {"a": 5.018, "c": 24.966}, "sites": [["La", "6c", 0, 0, 0.1251], ["La", "6c", 0, 0, 0.3748], ["Ir", "3a", 0, 0, 0], ["Ir", "6c", 0, 0, 0.2464]], "relaxed_in": "r²SCAN", "starting_structure": "a guess, made by putting other elements into a known structure and scaling its cell"}, "ground_state": {"method": "r²SCAN", "program": "dft", "energy_above_hull_meV_per_atom": 58, "magnetic_order": "none"}, "notes_on_the_results": {"notes": ["The free electrons' plasma energy is 3.43 eV (3.6 across c and 3.0 along c). The plasmon is given for light polarised across c, where the crystal conducts best. That polarisation's ε₁ first rises through zero at 1.05 eV, but with an ε₂ of 14 that is too damped to count as a plasmon. The lowest zero that is sharp, or has little loss, is the plasmon at 11.26 eV.", "Up to 8 eV, the mean ε₂ of the transitions between bands has a local peak of 31 at 1.5 eV. For light polarised across c, the ε₂ of the transitions between bands is already over 1 at 0.3 eV, the lowest energy that is looked at, so no onset is given. A clear window, in which it stays under 1 just above the plasmon, is looked for only where the plasmon lies under 5 eV.", "At 633 nm, by axis, ε is 2.1 + 21i across c and −1.9 + 20i along c. Depending on the polarisation, it reflects 53% across c and 55% along c, a contrast of 2 points.", "The absorption of a small sphere of it in water has no strong, clear peak between 0.5 and 5 eV, but rises to 52 μm² per μm³ by 5 eV. The sphere's plasmon needs ε₁ near −3.5 and a small ε₂.", "From 1.57 eV to 2.10 eV, ε₁ is negative for one polarisation and positive for another, and that is the widest of several such stretches. But to count as hyperbolic it has to be larger in size than ε₂ in both, and no such range is 0.05 eV wide. Within that stretch it comes nearest at 1.68 eV, where ε is 5.6 + 24i across c and −4.8 + 29i along c.", "The remaining notes are on the crystal's structure and ground state.", "The crystal lies 58 meV per atom above another structure of this formula, one built by analogy with a form of La₄Rh₃, in space group I-43d."]}, "run_times": {"this_property": ["r²SCAN single point with independent-particle optics (7 atoms, 392 k-points, 163 bands, k·p interpolation between the k-points): 2.2 min on 4 vCPUs (Intel Xeon)."]}}